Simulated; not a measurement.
{"formula": "Ni5B2", "space_group": "C2/c", "property": "relaxed structure and formation energy", "method": {"name": "r²SCAN", "program": "dft", "known_error": "On alloys and other crystals with few anions or none in our tests, it missed measured formation enthalpies by 0.05 eV per atom and volumes by 1.5% on average. Its competing phases and elements may have used one too. Put on one zero, their energies agreed within 0.13 meV per atom in nine of ten, but about one magnetic run in fifty ended in another state."}, "notes": ["A learned potential took the relaxation's first steps, and DFT finished it. No distortion of lower symmetry was looked for, except any that an order of spins or orbitals brings, so the crystal may be unstable against one.", "The hull is built from a list of measured and predicted phases of these elements, in the same method. Most of those were relaxed by a learned potential and then loosely by DFT, which in a few left the potential's cell as it was.", "In our tests the cohesive energies of 22 transition metals missed by 0.4 eV per atom on average, and a compound carries its elements' errors in proportion.", "The states at the Fermi level are averaged over about 0.1 eV.", "A label such as Ni1 counts that element's sites, in the structure's order.", "The formation energy is relative to ferromagnetic fcc Ni and α-rhombohedral B.", "Our list of phases has no other structure of this formula, so none was compared."], "values": {"formation_energy_eV_per_atom": -0.261, "energy_above_hull_meV_per_atom": 0, "cohesive_energy_eV_per_atom": 5.35, "band_gap_eV": 0.0, "states_at_fermi_level_per_eV_per_atom": 0.46, "unenhanced_sommerfeld_coefficient_mJ_per_K2_per_mol_of_atoms": 1.09, "density_g_per_cm3": 8.26, "volume_Å3_per_atom": 9.05, "magnetic_order": "none", "dimensions_of_bonding": 3, "is_polar": false, "nearest_neighbours_Å": {"Ni–B": 1.98}, "neighbours": {"Ni1": "4 B (2 at 2.04 and 2 at 2.06 Å) and 10 Ni at 2.43 to 2.68 Å", "Ni2": "3 B (1 at 1.98, 1 at 1.99 and 1 at 2.44 Å, the nearest two 136° apart) and 11 Ni at 2.47 to 2.74 Å [1 more B at 2.76 Å]", "Ni3": "3 B (1 at 2.00, 1 at 2.02 and 1 at 2.14 Å) and 10 Ni at 2.43 to 2.66 Å", "B": "8 Ni (7 at 1.98 to 2.14 and 1 at 2.44 Å)"}, "lowest_mixture_of_other_formulas": [{"formula": "Ni3B", "space_group": "Pnma", "share_of_atoms": 0.571, "formation_energy_eV_per_atom": -0.241, "structure_is_from": "the Materials Project"}, {"formula": "Ni2B", "space_group": "I4/mcm", "share_of_atoms": 0.429, "formation_energy_eV_per_atom": -0.288, "structure_is_from": "the Materials Project"}], "energy_above_that_mixture_meV_per_atom": 0}, "structure": {"cell": {"a": 11.206, "b": 4.471, "c": 5.102, "beta": 97.51}, "sites": [["Ni", "4e", 0, 0.0839, 0.25], ["Ni", "8f", 0.0929, 0.3889, 0.9268], ["Ni", "8f", 0.2184, 0.0798, 0.3144], ["B", "8f", 0.1119, 0.2035, 0.5802]], "relaxed_in": "r²SCAN", "before_relaxation": {"source": "a calculated one, made by putting other elements into a structure from the Materials Project or the Crystallography Open Database and relaxing it with the learned potential PET-OMat", "space_group": "C2/c", "cell": {"a": 11.265, "b": 4.536, "c": 5.126, "beta": 97.66}, "sites": [["Ni", "4e", 0, 0.0821, 0.25], ["Ni", "8f", 0.093, 0.3914, 0.9264], ["Ni", "8f", 0.2185, 0.0816, 0.313], ["B", "8f", 0.1118, 0.204, 0.581]]}}, "notes_on_the_results": {"notes": ["The relaxed crystal is itself among the listed phases, one built by analogy.", "No lower state came from starting with parallel spins."]}, "run_times": {"relaxation_and_ground_state": ["The learned potential PET-OMat, first guess at the structure, which DFT may not use (14 atoms): 11 s on 4 vCPUs (AMD EPYC).", "r²SCAN single point, 2 runs (14 atoms): 11 s (240 k-points, light settings) and 14 s (72 k-points, spin-polarised) on 4 vCPUs (AMD EPYC).", "r²SCAN single point, 3 runs (14 atoms): from 6 s (240 k-points, spin-polarised, light settings) to 14 s (750 k-points) on 16 vCPUs (AMD EPYC), summing to 29 s.", "r²SCAN relaxation (14 atoms, 320 k-points, 6 steps): 12 s on 16 vCPUs (AMD EPYC).", "r²SCAN single point with band energies (14 atoms, 384 k-points, bands at 530 k-points): 21 s on 16 vCPUs (AMD EPYC).", "Together these used 19 vCPU-minutes."]}}